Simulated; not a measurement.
{"formula": "CuN3", "space_group": "I4_1/amd", "property": "an insulator's quasiparticle gap, as photoemission measures it", "method": {"name": "G₀W₀, starting from the crystal as relaxed in r²SCAN", "program": "dft", "settings": {"start": "r²SCAN"}, "as_run": ["G₀W₀ from r²SCAN, by the DFT code, on the structure that r²SCAN relaxed in the DFT code, with the screening's full dependence on frequency and without spin–orbit coupling or phonons."], "by_quantity": ["band gap, least direct gap: G₀W₀ from r²SCAN"], "in_general": "One step of many-body perturbation theory corrects a starting functional's band edges for screened exchange and correlation. Excitons, phonons and spin–orbit coupling, which usually lower absorption edges, are left out. Started from r²SCAN it averaged 0.1 eV above 24 simple solids' measured gaps, and started from HSE06 0.3, scattering by 0.2. Those tests extrapolated the basis, where this calculation takes the DFT code's correction for it, and their errors needn't hold where compact d or f levels form a band edge. The DFT code calculates the quasiparticle levels. Our own scripts extrapolate them in k-points, apply the DFT code's correction for the incomplete basis, interpolate the corrections onto the crystal's denser bands, and for heavy atoms may estimate spin–orbit coupling from its effect in r²SCAN."}, "notes": ["G₀W₀ from r²SCAN, by the DFT code, on the structure that r²SCAN relaxed in the DFT code, with the screening's full dependence on frequency and without spin–orbit coupling or phonons."], "caution": "Some of these results are doubtful; see the notes after them.", "values": {"band_gap_by_G₀W₀_from_r²SCAN_in_eV": 2.79, "least_direct_gap_by_G₀W₀_from_r²SCAN_in_eV": 2.79, "excess_of_the_least_direct_gap_over_the_band_gap_by_G₀W₀_from_r²SCAN_in_eV": 0}, "structure": {"origin_choice": 2, "cell": {"a": 8.355, "c": 5.779}, "sites": [["Cu", "8c", 0, 0, 0], ["N", "8d", 0, 0, 0.5], ["N", "16h", 0, 0.0562, 0.6864]], "relaxed_in": "r²SCAN", "starting_structure": "a measured one from the Crystallography Open Database"}, "notes_on_the_results": {"notes": ["Band gap by G₀W₀: 2.79 eV, direct, at Γ.", "In r²SCAN, G₀W₀'s two edge states lie 1.38 eV apart. With bare exact exchange in place of r²SCAN's exchange and correlation they would lie 10.4 eV apart, so screening takes back 7.6 eV. The quasiparticles' weights Z are 0.69 at the top and 0.77 at the bottom.", "Convergence: 81 k-points, with the screening and the empty bands cut off at 100 eV, give an unconverged 2.34 eV between the final edge states. Extrapolating the mesh, from 45 and 81 points, changes that by 0.00 eV. The DFT code's own correction for the incomplete basis, taken from two further runs on that finer mesh, one without it and one with it and with the program's own choice of bands and screening cutoff, changes those states' separation by +0.46 eV. The numerical error is about ±0.25 eV, mostly from the basis. That error's share from the basis isn't measured for this crystal, but is taken as 40% of the correction, and at least 0.25 eV.", "G₀W₀ more than doubles r²SCAN's gap, so it depends more than usual on that start. In our tests on 14 such crystals (with an extrapolated basis), a start from HSE06 gave 0.1 to 1.3 eV more, with a median of 0.45. The compact d levels of Cu converge very slowly with the basis in GW, so where they form a band edge, the gap rests on the DFT code's correction for that basis, and may be off by a few tenths of an eV. Spin–orbit coupling changes r²SCAN's gap by under 0.02 eV."], "on_the_method": {"caveats": ["The compact d levels of Cu converge very slowly with the basis in GW, so where they form a band edge, the gap rests on the DFT code's correction for that basis, and may be off by a few tenths of an eV.", "The numerical error is about ±0.25 eV, mostly from the basis. That error's share from the basis isn't measured for this crystal, but is taken as 40% of the correction, and at least 0.25 eV.", "G₀W₀ more than doubles r²SCAN's gap, so it depends more than usual on that start. In our tests on 14 such crystals (with an extrapolated basis), a start from HSE06 gave 0.1 to 1.3 eV more, with a median of 0.45."], "uncertainty_of_the_calculation": {"band gap": "0.25 eV"}}}, "run_times": {"this_calculation": ["G₀W₀@r²SCAN quasiparticle energies with their ground state, 2 runs (16 atoms, 526 bands, 100 eV screening cutoff): 2.3 min (45 k-points) and 11 min (81 k-points) on 16 vCPUs.", "G₀W₀@r²SCAN quasiparticle energies without the basis correction, with their ground state (16 atoms, 81 k-points, 526 bands, 100 eV screening cutoff): 87 s on 16 vCPUs (Intel Xeon).", "G₀W₀@r²SCAN quasiparticle energies with the basis correction, with their ground state (16 atoms, 81 k-points, 345 bands, 100 eV screening cutoff): 1.7 min on 16 vCPUs (Intel Xeon).", "r²SCAN single point with band energies (16 atoms, 45 k-points, bands at 20 k-points): 10 s on 4 vCPUs (Intel Xeon).", "r²SCAN+SOC single point with band energies (16 atoms, 45 k-points, with a search for the band edges over many further k-points): 37 s on 16 vCPUs (AMD EPYC).", "Together these used 4.5 vCPU-hours."]}}